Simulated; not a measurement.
{"formula": "FeOF", "space_group": "Pmc2_1", "property": "electric field gradients and quadrupole couplings", "method": {"name": "r²SCAN+U (U = 2.5 eV on Fe)", "program": "dft", "known_error": "In our tests on 74 crystals, none a known magnet or with a U, 83 quadrupole couplings lay typically 10% from the measured ones, but small ones can be far off, and in four salts with nearly degenerate d orbitals Fe's Mössbauer splittings were mostly 1.6 to 3 times too large."}, "notes": ["The gradients are for atoms at rest. Vzz is the tensor's principal value of largest size. A coupling is the size of eQVzz/h, for the isotope's tabulated quadrupole moment Q (Stone, IAEA, INDC(NDS)-0833, 2021). A site's number counts its element's sites in the structure's order.", "The gradients are those of the magnetic state, whose order, uneven filling of the orbitals or slight distortion can give a site a gradient or an asymmetry that the structure's symmetry forbids. Where it makes a site's atoms differ, the largest is given. An NQR line leaves out the hyperfine field of that order, which would split it.", "The remaining notes are on the crystal's structure and ground state.", "In our tests on oxides, the gap in r²SCAN with a U missed measured ones by 0.5 eV on average, and was about as often too wide as too narrow.", "r²SCAN+U can choose the wrong magnetic order, or give one to a crystal that really has none."], "values": {"sites": {"Fe1": {"Vzz_1e21_V_per_m2": 4.94, "asymmetry": 0.07}, "Fe2": {"Vzz_1e21_V_per_m2": 5.32, "asymmetry": 0.04}, "O1": {"Vzz_1e21_V_per_m2": -5.58, "asymmetry": 0.42, "Vzz_axis": "along b", "isotope": "17O", "quadrupole_coupling_size_MHz": 3.45, "highest_NQR_line_MHz": 1.0}, "O2": {"Vzz_1e21_V_per_m2": -5.44, "asymmetry": 0.42, "Vzz_axis": "at 90° to its shortest bond (to Fe)", "isotope": "17O", "quadrupole_coupling_size_MHz": 3.37, "highest_NQR_line_MHz": 0.979}, "F1": {"Vzz_1e21_V_per_m2": -8.07, "asymmetry": 0.54}, "F2": {"Vzz_1e21_V_per_m2": -8.4, "asymmetry": 0.55}}}, "structure": {"cell": {"a": 3.041, "b": 6.584, "c": 6.584}, "sites": [["Fe", "2a", 0, 0.2271, 0], ["Fe", "2b", 0.5, 0.2363, 0.4586], ["O", "2a", 0, 0.2605, 0.2834], ["O", "2b", 0.5, 0.0492, 0.9812], ["F", "2a", 0, 0.2625, 0.6806], ["F", "2b", 0.5, 0.4458, 0.9796]], "relaxed_in": "r²SCAN+U (U = 2.5 eV on Fe)", "starting_structure": "a calculated one from the Materials Project"}, "ground_state": {"method": "r²SCAN+U", "program": "dft", "energy_above_hull_meV_per_atom": 4, "magnetic_order": "ferrimagnetic"}, "notes_on_the_results": {"notes": ["By Löwdin's projections, O1's p orbital along the axis of Vzz holds 1.80 electrons, and the two across it 1.68 each on average; O2's p orbital along the axis of Vzz holds 1.81 electrons, and the two across it 1.69 each on average. These counts move charge from anions to cations, so they compare only between sites with like neighbours, and to about 0.03 electron. In our tests an imbalance of under 0.2 electron followed the gradient poorly.", "The remaining notes are on the crystal's structure and ground state.", "Its opposed Fe moments are equal, as in an antiferromagnet, and it counts as ferrimagnetic only because no symmetry relates their sites."]}, "run_times": {"this_property": ["r²SCAN+U single point with electric field gradients (12 atoms, 300 k-points, spin-polarised): 1.7 min on 4 vCPUs (AMD EPYC).", "r²SCAN+U single point (12 atoms, 300 k-points, spin-polarised): 1.8 min on 4 vCPUs (AMD EPYC).", "Together these used 14 vCPU-minutes."]}}